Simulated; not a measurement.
{"formula": "Tl2Mg(CO3)2", "space_group": "R-3", "property": "effective masses", "method": {"name": "r²SCAN+rVV10 without spin–orbit coupling or phonons, as the bare bands' conductivity masses, averaged over each edge's carriers at 300 K", "program": "The DFT code and BoltzTraP2 26.3.1", "known_error": "We have no test on bands as narrow as its holes', whose masses depend strongly on the functional, and whose real carriers often hop as small polarons, while in our tests the electrons' masses of 12 semiconductors were 8% off HSE06's."}, "notes": ["A carrier's mass is the harmonic mean over directions.", "The distance to the next band is the least at one k-point, among the states within 0.1 eV of the edge.", "Spin–orbit coupling on its heavy atoms can change the masses markedly.", "Values are capped at 50 mₑ. A heavier mass is only rough, and the interpolation's noise can make it far too light.", "Coordinates of k are in the reciprocal axes of the conventional cell.", "The remaining notes are on the crystal's structure and ground state.", "The gap in r²SCAN+rVV10 is typically 20 to 30% too narrow, by our tests.", "With spin–orbit coupling a gap in r²SCAN+rVV10 is usually too narrow, so it needn't be nearer the real one than the gap without."], "structure": {"cell": {"a": 4.961, "c": 22.109}, "sites": [["Tl", "6c", 0, 0, 0.2152], ["Mg", "3a", 0, 0, 0], ["C", "6c", 0, 0, 0.3865], ["O", "18f", 0.047, 0.4488, 0.2789]], "relaxed_in": "r²SCAN+rVV10", "starting_structure": "a calculated one, made by putting other elements into a structure from the Materials Project or the Crystallography Open Database and relaxing it with the learned potential PET-OMat"}, "values": {"electron_mass_mₑ": 0.73, "electron_masses_by_direction_mₑ": {"in the ab plane": 0.49, "along c": "over 50"}, "electron_density_of_states_mass_mₑ": 3.2, "effective_density_of_conduction_states_at_300_K_per_cm3": 1.4e+20, "conduction_bottom_at": "near k = (0.34, 0.33, 0.09)", "distance_to_the_next_conduction_band_eV": 1.49, "hole_mass_mₑ": 3.7, "hole_masses_by_direction_mₑ": {"in the ab plane": 3.0, "along c": 7.5}, "hole_density_of_states_mass_mₑ": 4.9, "effective_density_of_valence_states_at_300_K_per_cm3": 2.7e+20, "valence_top_at": "zone-boundary point k = (0, 0, 1.5)", "distance_to_the_next_valence_band_eV": 0.94}, "ground_state": {"method": "r²SCAN+rVV10", "program": "dft", "energy_above_hull_meV_per_atom": 4, "magnetic_order": "none"}, "notes_on_the_results": {"notes": ["Electrons, whose edge lies at a point near k = (0.34, 0.33, 0.09): 0.49 mₑ in the ab plane and 56 along c, with a harmonic mean of 0.73. Their density-of-states mass, with all bands and valleys, is 3.16 mₑ. At the edge's own wavevector, the next band lies 1.86 eV higher. Among the states within 0.1 eV of the edge, that vertical distance falls to about 1.49 eV."]}, "run_times": {"this_property": ["r²SCAN+rVV10 single point with band energies, 3 runs (11 atoms, 64 k-points): from 6 s (bands at 1 k-point) to 11 s (bands at 48 k-points) on 4 vCPUs, summing to 26 s.", "r²SCAN+rVV10 single point with band energies, 4 runs (11 atoms, 64 k-points): from 7 s to 13 s (both of those: bands at 320 k-points) on 16 vCPUs (AMD EPYC), summing to 38 s.", "BoltzTraP2, band interpolation and Boltzmann transport (11 atoms, 2 bands, 611 irreducible k-points): 28 s on 4 vCPUs (Intel Xeon).", "Together these used 14 vCPU-minutes."]}}